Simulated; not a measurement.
{"capacitor": "A film of tetragonal (P4mm) BaTiO₃ (001), 16 cation planes thick, ending in TiO₂ below and BaO above, at the polar bulk's lattice, between Ni-ended NiAl(001) electrodes", "model": "It's a periodic stack at 0 K, which starts as one domain with abrupt, coherent interfaces, though the search may move their outermost anions. One slab of the electrode joins the film's top to the next image's bottom, which shorts the capacitor. The cell's area is 15.7 Å², each plane has 1 of the film's cations, and the electrodes are strained onto it. All but three planes at each face of the film move sideways as one, so in its middle the octahedra can't tilt, nor the film polarise in its plane. Each electrode is centred on the fourfold axis of a simple perovskite's cell, and the stack is held to whatever symmetry it has.", "method": "Plane-wave PAW DFT in VASP 6.6.1 at 520 eV, with 9 irreducible k-points, Gaussian smearing of 0.15 eV and no spin. For each face the learned potential PET-MAD proposed structures, from the registries that keep a simple perovskite's fourfold axis, at one orientation of the electrode. Where it found several low ones, they were ranked by three DFT steps each, in a film of 9 cation planes whose middle was held as in the bulk. The whole stack's atoms and its third cell vector were then relaxed in r²SCAN+rVV10, with PET-MAD proposing the steps. Every other method is a single point on that structure. A barrier is the distance from the Fermi level to the film's band edge, extrapolated to its outermost cations along the straight line of the electrostatic potential at its middle's atoms, whose slope is the field. In a polar (001) fluorite that line is fitted with a tail from each face, which falls to 31% a plane, so its field is the one that the middle would have without the faces' distortions. r²SCAN+rVV10's edges are those of a crystal that repeats the film's middle, on a Γ-centred mesh and without spin–orbit coupling. Each other method's edges are those, moved by its difference from r²SCAN+rVV10 in the bulk. r²SCAN+rVV10, PBEsol, LDA and RPBE, whose gaps are too small, are each self-consistent in the whole stack. The values with HSE06's edges keep r²SCAN+rVV10's potential and Fermi level in the stack. The polarisation is the Berry phase of the crystal that repeats the middle, and the displacement field adds the electrons' response to the film's field, by PBEsol's optical permittivity. A layer's offset is null where it lacks a fifth or more of the bulk's anions. A contact is a pair within 1.2 times the sum of its covalent radii, and isn't a bond where anions lie between two metals.", "known_errors": "These ideal interfaces miss our marks against measured ones, which are rough, oxidised and full of defects. Our 52 barriers with HSE06's edges are a mean of 0.6 eV (28%) off, counting three that we couldn't calculate as wholly wrong, and their changes between electrodes 0.47 eV (94%), with 71% of signs right. In GaN the Fermi level always came out too near the valence band, by up to 1.2 eV. In our own tests, HSE06 in the whole stack differed from its edges alone by a mean of 0.15 eV, and by up to 0.7 (25%). An electrode twice as thick moved two stacks' barriers by up to 0.07 eV (3%), and Quantum ESPRESSO matched VASP's PBEsol barriers to a mean of 0.01 eV (under 1%). The barriers' changes on switching also miss our mark. Eight are a mean of 0.7 eV (130%) from measured ones, which is worse than guessing no change. SrRuO₃'s screening length on BaTiO₃ is 2.1 and 3.4 times two measured ones. An electrode twice as thick moved two stacks' changes by 0.05 eV (14 and 10%). Faces of nearly the same energy can have very different barriers, and the search can miss a lower one. Between HfO₂, Hf₀.₅Zr₀.₅O₂ and ZrO₂ on one electrode, beyond the usual shift between those films, 30% of the barriers differed by over 0.25 eV (14% of their mean), and the worst by 2.5 eV, which can reverse the change on switching. So such a difference may come from the face that was found, and not from the film or electrode.", "numerical_checks": {"polarised_upwards": "The relaxation took 5 DFT points, and left a largest force of 0.022 eV/Å. A single point with spin kept some moments, but changed the energy by under 0.005 eV a cell, which is too little to tell whether the stack is magnetic. A finer k-mesh moves PBEsol's barriers by up to 0.029 eV (1.6% of its gap), and the voltage across the film from -0.017 to 0.018 V.", "polarised_downwards": "The relaxation took 12 DFT points, and left a largest force of 0.008 eV/Å. A single point with spin kept some moments, but changed the energy by under 0.005 eV a cell, which is too little to tell whether the stack is magnetic. A finer k-mesh moves PBEsol's barriers by up to 0.031 eV (1.7% of its gap), and the voltage across the film from -0.067 to -0.031 V (by 54%)."}, "doubts": ["Some of these results are doubtful; see the notes after them."], "the_film's_bulk": {"lattice": "stress-free", "atoms_in_its_cell": 5, "that_cell's_r²SCAN+rVV10_edges_A": [3.965, 3.965, 4.061], "angles_deg": [90.0, 90.0, 90.0], "gaps_eV": {"r²SCAN+rVV10": 2.23, "PBEsol": 1.83, "LDA": 1.78, "RPBE": 1.91, "TASK": 2.62, "HSE06": 3.33}, "the_polar_phase's_r²SCAN+rVV10_polarisation_across_the_film_uC_per_cm2": 34.4, "its_PBEsol_optical_permittivity": 5.65}, "the_electrodes": {"crystal": "CsCl-type NiAl", "face": "Ni-ended NiAl(001)", "r²SCAN+rVV10_bulk_a_b_c_A": [2.857, 2.857, 2.857], "principal_strains_to_fit_the_film_percent": [-1.8, -1.8], "atomic_planes": 7, "atoms_in_its_first_plane": {"Ni": 2}}, "polarised_upwards": {"outcome": "It stays polar, with 99% of the bulk's polarisation across its middle.", "between_the_outermost_cation_planes_A": 30.38, "barriers_at_the_bottom_and_top_eV": {"HSE06's edges on r²SCAN+rVV10's line-up": {"for_electrons": [0.67, 0.64], "for_holes": [2.66, 2.69]}, "r²SCAN+rVV10": {"for_electrons": [0.28, 0.25], "for_holes": [1.95, 1.98]}, "PBEsol": {"for_electrons": [0.18, 0.17], "for_holes": [1.64, 1.66]}, "LDA": {"for_electrons": [0.15, 0.09], "for_holes": [1.62, 1.69]}, "RPBE": {"for_electrons": [0.21, 0.2], "for_holes": [1.7, 1.7]}, "PBEsol_on_a_finer_k-mesh": {"for_electrons": [0.15, 0.17], "for_holes": [1.67, 1.65]}}, "upward_field_in_the_film_MV_per_cm": {"r²SCAN+rVV10": -0.1, "PBEsol": -0.1, "LDA": -0.2, "RPBE": 0.0}, "r²SCAN+rVV10_in_the_middle": {"upward_polarisation_of_its_structure_at_no_field_uC_per_cm2": 34.0, "upward_displacement_field_uC_per_cm2": 34.0, "strain_across_the_film_percent": 0.0}, "r²SCAN+rVV10_cation_planes_from_the_bottom": {"height_A": [0.0, 1.96, 4.06, 6.03, 8.13, 10.09, 12.19, 14.15, 16.25, 18.21, 20.31, 22.27, 24.37, 26.33, 28.45, 30.38], "cations'_offset_above_their_layer's_anions_A": [0.12, 0.11, 0.14, 0.12, 0.14, 0.13, 0.14, 0.12, 0.14, 0.13, 0.14, 0.13, 0.14, 0.13, 0.14, 0.12], "that_offset_in_the_bulk_A": [0.14, 0.13, 0.14, 0.13, 0.14, 0.13, 0.14, 0.13, 0.14, 0.13, 0.14, 0.13, 0.14, 0.13, 0.14, 0.13], "states_at_the_Fermi_level_per_eV_and_cation": [0.23, 0.0053, 0.015, 0.00022, 0.00088, 9.7e-06, 6.4e-05, 6.7e-07, 1.3e-05, 2.5e-07, 7.2e-05, 4.5e-06, 0.00084, 0.00025, 0.012, 0.024], "cations'_mean_Bader_charge_e": [2.16, 1.57, 2.29, 1.56, 2.29, 1.56, 2.29, 1.56, 2.29, 1.56, 2.29, 1.56, 2.29, 1.56, 2.27, 1.49]}, "r²SCAN+rVV10_interfaces": {"bottom": {"outermost_cations_to_the_electrode's_first_plane_A": 2.01, "that_plane's_buckling_A": 0.0, "outermost_non-metals'_heights_beyond_those_cations_A": {"O": [0.12, 0.12]}, "contacts_from_the_film_to_the_electrode": [{"pair": "O–Ni", "per_nm2": 12.7, "shortest_and_mean_A": [1.89, 1.89]}, {"pair": "Ti–Ni", "per_nm2": 25.4, "shortest_and_mean_A": [2.82, 2.82]}, {"pair": "Ti–Al", "per_nm2": 6.4, "shortest_and_mean_A": [3.35, 3.35]}], "Bader_charge_of_the_electrode's_nearer_half_e_per_nm2": 1.89, "outermost_non-metals'_mean_Bader_charges_e": {"O": -1.22}, "search": "Of 4 structures relaxed on PET-MAD, no other was distinct and low enough to try in DFT."}, "top": {"outermost_cations_to_the_electrode's_first_plane_A": 2.82, "that_plane's_buckling_A": 0.14, "outermost_non-metals'_heights_beyond_those_cations_A": {"O": [-0.12]}, "contacts_from_the_film_to_the_electrode": [{"pair": "Ba–Ni", "per_nm2": 31.8, "shortest_and_mean_A": [2.89, 3.72]}], "Bader_charge_of_the_electrode's_nearer_half_e_per_nm2": -1.46, "outermost_non-metals'_mean_Bader_charges_e": {"O": -1.24}, "search": "PET-MAD relaxed 4 structures, and DFT tried 2. In J/m² over the chosen one, as the mean of both polarities, they had 0.00, 0.53 in r²SCAN+rVV10, roughly, and 0.00, 0.30 on PET-MAD."}}, "r²SCAN+rVV10_structure": {"formula": "Ti8O24Ba8Ni8Al6", "cell_A": [[3.965, 0.0, 0.0], [0.0, 3.965, 0.0], [0.0, 1.983, 43.743]], "atoms_x_y_z_A": "Ni 3.97 1.98 -4.78; Ni 1.98 3.97 -4.77; Al 1.98 1.98 -3.35; Al 3.97 3.97 -3.35; Ni 3.97 1.98 -2.01; Ni 1.98 3.97 -2.01; O 1.98 3.97 -0.12; O 3.97 1.98 -0.12; Ti 1.98 1.98 0.00; O 1.98 1.98 1.84; Ba 3.97 3.97 1.96; O 1.98 3.97 3.92; O 3.97 1.98 3.92; Ti 1.98 1.98 4.06; O 1.98 1.98 5.90; Ba 3.97 3.97 6.03; O 1.98 3.97 7.99; O 3.97 1.98 7.99; Ti 1.98 1.98 8.13; O 1.98 1.98 9.96; Ba 3.97 3.97 10.09; O 1.98 3.97 12.05; O 3.97 1.98 12.05; Ti 1.98 1.98 12.19; O 1.98 1.98 14.03; Ba 3.97 3.97 14.15; O 1.98 3.97 16.11; O 3.97 1.98 16.11; Ti 1.98 1.98 16.25; O 1.98 1.98 18.09; Ba 3.97 3.97 18.21; O 1.98 3.97 20.17; O 3.97 1.98 20.17; Ti 1.98 1.98 20.31; O 1.98 1.98 22.15; Ba 3.97 3.97 22.27; O 1.98 3.97 24.23; O 3.97 1.98 24.23; Ti 1.98 1.98 24.37; O 1.98 1.98 26.20; Ba 3.97 3.97 26.33; O 1.98 3.97 28.32; O 3.97 1.98 28.32; Ti 1.98 1.98 28.45; O 1.98 1.98 30.26; Ba 3.97 3.97 30.38; Ni 1.98 1.98 33.13; Ni 3.97 3.97 33.27; Al 1.98 3.97 34.54; Al 3.97 1.98 34.54; Ni 1.98 1.98 36.07; Ni 3.97 3.97 36.08; Al 1.98 3.97 37.50; Al 3.97 1.98 37.50"}}, "polarised_downwards": {"outcome": "Its polarisation reversed.", "between_the_outermost_cation_planes_A": 30.36, "barriers_at_the_bottom_and_top_eV": {"HSE06's edges on r²SCAN+rVV10's line-up": {"for_electrons": [0.69, 0.6], "for_holes": [2.64, 2.73]}, "r²SCAN+rVV10": {"for_electrons": [0.3, 0.21], "for_holes": [1.92, 2.01]}, "PBEsol": {"for_electrons": [0.2, 0.14], "for_holes": [1.62, 1.69]}, "LDA": {"for_electrons": [0.17, 0.06], "for_holes": [1.6, 1.72]}, "RPBE": {"for_electrons": [0.23, 0.17], "for_holes": [1.68, 1.73]}, "PBEsol_on_a_finer_k-mesh": {"for_electrons": [0.17, 0.14], "for_holes": [1.65, 1.68]}}, "upward_field_in_the_film_MV_per_cm": {"r²SCAN+rVV10": -0.3, "PBEsol": -0.2, "LDA": -0.4, "RPBE": -0.2}, "r²SCAN+rVV10_in_the_middle": {"upward_polarisation_of_its_structure_at_no_field_uC_per_cm2": 33.7, "upward_displacement_field_uC_per_cm2": 33.6, "strain_across_the_film_percent": 0.0}, "r²SCAN+rVV10_cation_planes_from_the_bottom": {"height_A": [0.0, 1.95, 4.06, 6.02, 8.12, 10.08, 12.18, 14.14, 16.24, 18.2, 20.3, 22.26, 24.36, 26.32, 28.44, 30.36], "cations'_offset_above_their_layer's_anions_A": [0.12, 0.11, 0.14, 0.12, 0.14, 0.12, 0.14, 0.12, 0.14, 0.12, 0.14, 0.12, 0.14, 0.12, 0.14, 0.11], "that_offset_in_the_bulk_A": [-0.14, -0.13, -0.14, -0.13, -0.14, -0.13, -0.14, -0.13, -0.14, -0.13, -0.14, -0.13, -0.14, -0.13, -0.14, -0.13], "states_at_the_Fermi_level_per_eV_and_cation": [0.23, 0.0051, 0.015, 0.00022, 0.00086, 9.4e-06, 6.3e-05, 6.6e-07, 1.4e-05, 2.8e-07, 7.7e-05, 4.9e-06, 0.00089, 0.00026, 0.013, 0.025], "cations'_mean_Bader_charge_e": [2.16, 1.57, 2.29, 1.56, 2.29, 1.56, 2.29, 1.56, 2.29, 1.56, 2.29, 1.56, 2.29, 1.56, 2.27, 1.48]}, "r²SCAN+rVV10_interfaces": {"bottom": {"outermost_cations_to_the_electrode's_first_plane_A": 2.01, "that_plane's_buckling_A": 0.0, "outermost_non-metals'_heights_beyond_those_cations_A": {"O": [0.12, 0.12]}, "contacts_from_the_film_to_the_electrode": [{"pair": "O–Ni", "per_nm2": 12.7, "shortest_and_mean_A": [1.89, 1.89]}, {"pair": "Ti–Ni", "per_nm2": 25.4, "shortest_and_mean_A": [2.82, 2.82]}, {"pair": "Ti–Al", "per_nm2": 6.4, "shortest_and_mean_A": [3.35, 3.35]}], "Bader_charge_of_the_electrode's_nearer_half_e_per_nm2": 1.88, "outermost_non-metals'_mean_Bader_charges_e": {"O": -1.22}, "search": "Of 4 structures relaxed on PET-MAD, no other was distinct and low enough to try in DFT."}, "top": {"outermost_cations_to_the_electrode's_first_plane_A": 2.77, "that_plane's_buckling_A": 0.15, "outermost_non-metals'_heights_beyond_those_cations_A": {"O": [-0.11]}, "contacts_from_the_film_to_the_electrode": [{"pair": "Ba–Ni", "per_nm2": 31.8, "shortest_and_mean_A": [2.85, 3.68]}], "Bader_charge_of_the_electrode's_nearer_half_e_per_nm2": -1.4, "outermost_non-metals'_mean_Bader_charges_e": {"O": -1.24}, "search": "PET-MAD relaxed 4 structures, and DFT tried 2. In J/m² over the chosen one, as the mean of both polarities, they had 0.00, 0.53 in r²SCAN+rVV10, roughly, and 0.00, 0.30 on PET-MAD."}}, "r²SCAN+rVV10_structure": {"formula": "Ba8O24Ti8Ni8Al6", "cell_A": [[3.965, 0.0, 0.0], [0.0, 3.965, 0.0], [0.0, -1.983, 43.665]], "atoms_x_y_z_A": "Al 0.00 0.00 -6.24; Al 1.98 1.98 -6.23; Ni 0.00 1.98 -4.78; Ni 1.98 0.00 -4.77; Al 1.98 1.98 -3.35; Al 0.00 0.00 -3.34; Ni 0.00 1.98 -2.01; Ni 1.98 0.00 -2.01; O 1.98 0.00 -0.12; O 0.00 1.98 -0.12; Ti 1.98 1.98 0.00; O 1.98 1.98 1.84; Ba 0.00 0.00 1.95; O 1.98 0.00 3.91; O 0.00 1.98 3.92; Ti 1.98 1.98 4.06; O 1.98 1.98 5.90; Ba 0.00 0.00 6.02; O 1.98 0.00 7.98; O 0.00 1.98 7.98; Ti 1.98 1.98 8.12; O 1.98 1.98 9.96; Ba 0.00 0.00 10.08; O 1.98 0.00 12.04; O 0.00 1.98 12.04; Ti 1.98 1.98 12.18; O 1.98 1.98 14.01; Ba 0.00 0.00 14.14; O 1.98 0.00 16.10; O 0.00 1.98 16.10; Ti 1.98 1.98 16.24; O 1.98 1.98 18.08; Ba 0.00 0.00 18.20; O 1.98 0.00 20.16; O 0.00 1.98 20.16; Ti 1.98 1.98 20.30; O 1.98 1.98 22.14; Ba 0.00 0.00 22.26; O 1.98 0.00 24.22; O 0.00 1.98 24.22; Ti 1.98 1.98 24.36; O 1.98 1.98 26.20; Ba 0.00 0.00 26.32; O 1.98 0.00 28.31; O 0.00 1.98 28.31; Ti 1.98 1.98 28.44; O 1.98 1.98 30.25; Ba 0.00 0.00 30.36; Ni 1.98 1.98 33.05; Ni 0.00 0.00 33.21; Al 1.98 0.00 34.47; Al 0.00 1.98 34.47; Ni 1.98 1.98 36.00; Ni 0.00 0.00 36.01"}}, "notes_on_the_results": {"doubts": ["With the film polarised upwards, in r²SCAN+rVV10 a band edge at a face is within 0.3 eV of the Fermi level or past it, so carriers may spill into the film and screen it more than they would with the true gap.", "With the film polarised downwards, it didn't keep its starting state throughout. Its polarisation reversed.", "With the film polarised downwards, in r²SCAN+rVV10 a band edge at a face is within 0.3 eV of the Fermi level or past it, so carriers may spill into the film and screen it more than they would with the true gap."]}, "run_times": ["r²SCAN+rVV10 relaxation of the film's bulk crystal in VASP (5 atoms): 494 s on 32 vCPUs (AMD EPYC).", "r²SCAN+rVV10, PBEsol, LDA, RPBE, TASK band edges of the film's bulk crystal in VASP (5 atoms): 51 s on 32 vCPUs (AMD EPYC).", "HSE06 band edges of the film's bulk crystal in VASP (5 atoms): 881 s on 32 vCPUs (AMD EPYC).", "r²SCAN+rVV10 Berry phases and PBEsol optical permittivity of the film's bulk crystal in VASP (5 atoms): 1,003 s on 32 vCPUs (AMD EPYC).", "r²SCAN+rVV10 relaxation of an electrode's bulk crystal in VASP (2 atoms): 205 s on 16 vCPUs (AMD EPYC).", "search for an interface's structure with the learned potential PET-MAD, 4 runs (31 to 32 atoms): 20 to 25 s each on 8 vCPUs (Intel Xeon).", "first relaxation of a capacitor with the learned potential PET-MAD, 4 runs (36 to 54 atoms): 14 to 17 s each on 8 vCPUs (AMD EPYC, Intel Xeon).", "r²SCAN+rVV10 relaxation of a capacitor in VASP, with steps from PET-MAD, 5 runs (36 to 54 atoms): 361 to 3,076 s each on 32 vCPUs (AMD EPYC, Intel Xeon).", "r²SCAN+rVV10 single point of a capacitor in VASP, with Bader charges by critic2, 2 runs (54 atoms): 573 to 665 s each on 32 vCPUs (AMD EPYC).", "PBEsol, LDA, RPBE single points of a capacitor in VASP, 2 runs (54 atoms): 368 to 526 s each on 32 vCPUs (AMD EPYC).", "PBEsol single point of a capacitor in VASP, 2 runs (54 atoms): 314 to 352 s each on 32 vCPUs (AMD EPYC).", "r²SCAN+rVV10 single point of a capacitor with spin in VASP, 2 runs (54 atoms): 1,134 to 1,376 s each on 32 vCPUs (AMD EPYC).", "single points of a capacitor in VASP, with no result, 2 runs: 458 to 800 s each on 32 vCPUs (AMD EPYC).", "r²SCAN+rVV10 band edges and Berry phase of a crystal that repeats the film's middle in VASP, 2 runs (5 atoms): 64 to 152 s each on 32 vCPUs (AMD EPYC, Intel Xeon)."]}